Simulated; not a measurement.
{"formula": "Sr2YbNbO6", "space_group": "P2_1/c", "property": "a calculation that gave no result", "of": "the electronic and static permittivities, Born charges and optical vibrations at Γ", "method": {"name": "the dielectric response, starting from the crystal as relaxed in r²SCAN+rVV10", "program": "our DFT code", "in_general": "Perturbation theory gives the electronic permittivity and, except in most magnets, the Born charges. Where it can't take the ground state's functional, another stands in. Harmonic vibrations give the ions' part. Against measurements, r²SCAN's electronic permittivity was typically 5% off (HSE06's 2%), at worst 31% high or 66% low, and the top frequency 3%. Across 120 crystals, r²SCAN's static permittivity was typically 4% off below 20, and 21% above. Our DFT code gives the electrons' response and force constants. A repeat uses VASP. Our own scripts take slopes where runs give only forces or Berry phases, impose symmetry and sum rules, find the modes, and apply Gonze and Lee's formulas."}, "notes": ["Its times may leave out other runs that it had begun."], "structure": {"cell": {"a": 5.772, "b": 5.814, "c": 9.983, "beta": 125.11}, "sites": [["Sr", "4e", 0.257, 0.0335, 0.7498], ["Yb", "2a", 0, 0, 0], ["Nb", "2d", 0.5, 0, 0.5], ["O", "4e", 0.1857, 0.0219, 0.2629], ["O", "4e", 0.2656, 0.7021, 0.0389], ["O", "4e", 0.3438, 0.2253, 0.0431]], "relaxed_in": "r²SCAN+rVV10", "starting_structure": "a measured one from the Crystallography Open Database"}, "notes_on_the_results": {"notes": ["The electrons did not reach self-consistency."]}, "run_times": {"this_calculation": ["Our DFT code, r²SCAN+rVV10 finite-difference Γ-point phonons with their ground state, with its SCF unconverged (20 atoms, 90 k-points, spin-polarised): 2.8 min on 16 vCPUs (AMD EPYC).", "Our DFT code, r²SCAN+rVV10 single point with Berry-phase polarisation, with its SCF unconverged, 20 runs (20 atoms, 245 k-points, spin-polarised): 5.0 to 19 min each on 16 vCPUs, summing to 3.8 h.", "Our DFT code, r²SCAN+rVV10 single point with Berry-phase polarisation (20 atoms, 245 k-points, spin-polarised): 7.8 min on 16 vCPUs (Intel Xeon).", "Together these used 64 vCPU-hours."]}}